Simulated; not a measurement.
{"formula": "BaFe(PO4)(OH)", "space_group": "P2_12_12_1", "property": "Bader charges", "method": {"name": "r²SCAN+U (U = 2.5 eV on Fe), with Bader's analysis of the density", "program": "our DFT code", "known_error": "In our tests on over 100 crystals, our DFT code's and VASP's mean charges of an element differed by 0.01 e in the median, and by about 0.3 e at most, in perchlorates, where our DFT code's match a calculation with all the electrons."}, "notes": ["Sites are numbered by element in the order of the structure's list, and are given only where an element's atoms differ by 0.05 e or more.", "A Bader charge is not an oxidation state: in a salt it's usually smaller, and in an alloy it also counts how the atoms share the space.", "Our own script averages the atoms' charges, and gives any maximum of the density on a bond between two like atoms of a non-metal or metalloid to those atoms.", "The remaining notes are on the crystal's structure and ground state.", "In our tests on oxides, the gap in r²SCAN with a U missed measured ones by 0.5 eV on average, and was about as often too wide as too narrow.", "r²SCAN+U can choose the wrong magnetic order, or give one to a crystal that really has none."], "values": {"mean_charges_e": {"Ba": 1.68, "Fe": 1.49, "H": 0.57, "P": 3.86, "O": -1.52}, "charges_of_unlike_sites_e": {"O1": -1.32, "O2": -1.57, "O3": -1.57, "O4": -1.57, "O5": -1.57}, "mean_basin_volumes_Å3": {"Ba": 23.2, "Fe": 10.9, "H": 1.8, "P": 2.8, "O": 14.5}}, "structure": {"cell": {"a": 5.291, "b": 8.756, "c": 9.589}, "sites": [["Ba", "4a", 0.0154, 0.2516, 0.1993], ["Fe", "4a", 0.0234, 0.4629, 0.586], ["H", "4a", 0.0209, 0.2602, 0.858], ["P", "4a", 0.0109, 0.0779, 0.5906], ["O", "4a", -0.0448, 0.6821, 0.5723], ["O", "4a", 0.0494, 0.7462, 0.8721], ["O", "4a", 0.0717, 0.5446, 0.0612], ["O", "4a", 0.1414, 0.479, 0.8065], ["O", "4a", 0.2028, 0.952, 0.1078]], "relaxed_in": "r²SCAN+U (U = 2.5 eV on Fe)", "starting_structure": "a calculated one from the Materials Project"}, "ground_state": {"method": "r²SCAN+U", "program": "our DFT code", "energy_above_hull_meV_per_atom": 7, "magnetic_order": "antiferromagnetic"}, "run_times": {"this_property": ["Our DFT code, r²SCAN+U single point with Bader charges (72 atoms, 48 k-points, spin-polarised): 6.9 min on 16 vCPUs (AMD EPYC)."]}}